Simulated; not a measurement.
{"formula": "NaI", "space_group": "Fm-3m", "property": "relaxed structure and ground state", "method": {"name": "revPBE", "program": "dft", "in_general": "The crystal is relaxed with density functional theory in a plane-wave PAW code, using revPBE, a GGA functional, with spin. DFT starts from a learned potential's guess (PET-MAD or PET-OMat) where that lies near the starting structure, and from the starting structure too where the guess goes far. A few collinear magnetic orders are tried wherever a moment survives, and the relaxation keeps the starting symmetry unless such an order lowers it. All this is at 0 K, for perfectly ordered crystals, without zero-point energy, spin–orbit coupling, a Hubbard U or long-range dispersion forces.", "caveats": ["Spin–orbit coupling, which is left out, may narrow this gap. In our tests on 207 iodides, pooled over methods from PBE and r²SCAN to hybrids and G₀W₀, it took 0.2 eV off the gap in the median, and up to 0.5."]}, "values": {"volume_Å3_per_atom": 37.31, "density_g_per_cm3": 3.34, "formation_energy_eV_per_atom": -1.272, "band_gap_eV": 3.64, "least_direct_gap_eV": 3.64, "magnetic_order": "none"}, "structure": {"cell": {"a": 6.683}, "sites": [["Na", "4a", 0, 0, 0], ["I", "4b", 0.5, 0.5, 0.5]], "relaxed_in": "revPBE", "starting_structure": "a measured one from the Crystallography Open Database", "before_relaxation": {"space_group": "Fm-3m", "cell": {"a": 6.473}, "sites": [["Na", "4a", 0, 0, 0], ["I", "4b", 0.5, 0.5, 0.5]]}}, "measured": ["Measured at an unlisted temperature: a = 6.473 Å (Wyckoff, Crystal Structures, volume 1, 1963; COD 9008681). The relaxed volume is 10.1% larger."], "notes_on_the_results": {"notes": ["Relaxed NaI: space group Fm-3m, 2 atoms in the primitive cell, 37.31 Å³ per atom, 3.34 g/cm³", "Neighbours: Na has 6 I at 3.34 Å [NaI₆ octahedron]. I has 6 Na at 3.34 Å.", "Formation energy: −1.272 eV per atom, from bcc Na (space group Im-3m) and solid I₂ (space group Cmce).", "Magnetism: no moments survive from a start with parallel spins.", "Band gap (revPBE): 3.64 eV, direct, at Γ. Spin–orbit coupling, which is left out, may narrow this gap. In our tests on 207 iodides, pooled over methods from PBE and r²SCAN to hybrids and G₀W₀, it took 0.2 eV off the gap in the median, and up to 0.5."]}, "run_times": {"this_calculation": ["revPBE single point (2 atoms, 5×5×5 k-mesh, spin-polarised): 2 s on 4 vCPUs (Intel Xeon).", "revPBE relaxation, 3 runs (2 atoms): from 2 s (5×5×5 k-mesh, 4 steps) to 7 s (8×8×8 k-mesh, 3 steps) on 4 vCPUs (Intel Xeon), summing to 12 s.", "revPBE single point with band energies, 2 runs (2 atoms, 5×5×5 k-mesh): 1 s (bands at 47 k-points) and 1 s (bands at 2 k-points) on 4 vCPUs (Intel Xeon).", "Together these used 64 vCPU-seconds."]}}